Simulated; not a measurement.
{"fragment": "Ni(tmeda)(C2H4)Cl", "formula": "NiC8H20N2Cl", "abbreviations": {"tmeda": "tetramethylethylenediamine, C6H16N2"}, "face": "Ni₂Al₃(10-11)", "about": "Part of a network of reactions for the thermal atomic layer deposition of Ni2Al3 on itself. The slab was cut from the crystal at rev-vdW-DF2's lattice (a = 4.023, c = 4.895 Å), and is 8.5 Å thick, with its lowest 56% of atoms held and Al outermost. In rev-vdW-DF2 it had the lowest surface energy of 27 endings of 9 low-index faces that aren't polar, each in its smallest cell, at chemical potentials midway between those of the film's equilibria with its two neighbouring solids. In rev-vdW-DF2's tests of this slab with Cl, CO and an adatom, a finer k-mesh than the energies' moved an energy of adsorption by up to 0.01 eV (0.9%), a wider cell (where the site was the same) by 0.01 eV (0.9%), and more held layers by 0.04 eV (2.9%), where the percentages are of those energies' mean size.", "method": "Plane-wave PAW DFT. rev-vdW-DF2 made the structures and vibrations, from starts that learned potentials proposed, and r²SCAN+rVV10, optB88-vdW and RPBE are single points on those structures. optB88-vdW is close kin to rev-vdW-DF2, so their agreement shows little, and RPBE has no dispersion, so it binds large fragments too weakly. A star marks what is adsorbed. Each fragment is alone in its cell on a clean face, where a film that grows is crowded and rough. Energies are electronic, with no zero-point energy unless they say so. The slab is Al96Ni48, with its lowest 80 atoms held, in a cell of 1.93 nm² by 27.5 Å, with a dipole correction. Its k-mesh is 2×2 shifted for structures and 3×3 for energies, which are extrapolated from a Gaussian smearing of 0.2 eV. Each energy had a search for lower electronic states. rev-vdW-DF2's also tested for a magnet, and the other methods have spin only where it found one. Free molecules and solids were relaxed in rev-vdW-DF2 too, in cells and meshes of their own, and each method has one cutoff for them and the slab. Atoms count as bonded within 1.22 times the sum of their covalent radii plus 0.1 Å, and hollows of different stacking aren't told apart. Wavenumbers are with the slab held still, so by the reduced mass the stretch of a bond to one of its atoms is too low, by up to about half where that atom is much the lighter.", "search": "The learned potential PET-MAD relaxed 112 starts, which were made by docking it at random sites. It then tried 96 changes to the lowest. Another learned potential relaxed 144 more starts. DFT relaxed 4 of the proposed structures. Its state came from none of those searches' starts, but from a second search or a saddle's descent.", "known_errors": ["Against 9 binding energies of H, O and small molecules on Ru, Rh and Ir, derived from measurements, the mean absolute error was 0.33 eV (29% of the mean size) in rev-vdW-DF2, 0.49 (43%) in r²SCAN+rVV10, 0.33 (29%) in optB88-vdW and 0.29 (25%) in RPBE. In rev-vdW-DF2, all of them were too strong. RPBE's error is mostly that of NH₃ and two alkanes, which it binds too weakly or not at all. In rev-vdW-DF2, 7 differences between them of over 0.2 eV (0.61 on average) were 25% off, and 100% had the right sign. So rev-vdW-DF2 missed our pass mark (0.2 eV and 25%, with differences under 50% off and 85% right in sign). Trends between faces are barely tested. No measured case had a halogen, a precursor or a large ligand, or was on Mo or a compound.", "In all 26 whole reactions that were checked against tabulated enthalpies (of metal halides, carbonyls and RuO₄), all four methods put the way from the gaseous precursor to the film too far uphill, by a mean 1.6 to 1.9 eV a molecule (47% to 57% of the mean size). Their spread doesn't show this error, and how it's shared among the steps is unknown.", "A random 75 early fragments were searched again, about three times as hard and from another seed. In rev-vdW-DF2 that found a state over 0.1 eV lower (3% of a mean formation energy) in 6 of them, by at most 0.8 eV. The larger ones among them had had about 50 to 65 starts on PET-MAD, where later ones have 112."], "first_starts_that_became_something_else_on_PET-MAD": {"Ni(tmeda)(C2H4)* + Cl*": 25, "Ni(C2H4)Cl* + tmeda*": 17, "Ni(C2H4)* + tmeda* + Cl*": 8, "Ni(tmeda)* + C2H4* + Cl*": 6, "others": 1}, "formation_energy_eV": {"reaction": "Ni(solid) + 8 CH4(g) + 2 NH3(g) + HCl(g) → Ni(tmeda)(C2H4)Cl* + 9.5 H2(g)", "rev-vdW-DF2": 4.45, "r²SCAN+rVV10": 5.22, "optB88-vdW": 4.13, "RPBE": 7.86, "range": "3.73 eV, 69% of their mean size (1.09 eV without RPBE)", "signs": "agree"}, "in_rev-vdW-DF2": {"bonded": "Ni to 4 Al; C to 1 Al (×2); Cl to 1 Al", "bonds_to_the_slab_Å": {"Ni1–Al(s)": [2.34, 2.37, 2.45, 2.54], "C2–Al(s)": [2.25], "C5–Al(s)": [2.08], "Cl32–Al(s)": [2.31]}, "own_bonds_Å": {"Ni1–C2": 2.21, "C2–C5": 1.55, "Ni1–N12": 2.27, "C8–N12": 1.48, "N12–C13": 1.48, "N12–C17": 1.5, "C17–C20": 1.54, "C20–N23": 1.46, "N23–C24": 1.46, "N23–C28": 1.46, "Ni1–Cl32": 2.57}, "bader_charge_e": -3.03, "bader_charges_e": {"Ni1": -1.09, "C2": -0.52, "C5": -0.62, "C8": 0.29, "N12": -0.91, "C13": 0.29, "C17": 0.29, "C20": 0.34, "N23": -0.95, "C24": 0.34, "C28": 0.34, "Cl32": -0.79}, "work_function_eV": {"clean": 3.88, "with_it": 3.5}, "largest_move_of_a_slab_atom_Å": 0.42, "poses_and_their_eV_above_it_on_the_structures_mesh": [["Ni to 4 Al; C to 1 Al (×2); Cl to 1 Al", 0.0], ["Ni to 2 Al; C to 1 Al; Cl to 1 Al", 0.19]], "structure_Å": "Ni1 0.00 0.00 1.54; C2 1.04 -1.86 2.10; H3 1.14 -1.40 3.10; H4 2.11 -2.15 1.92; C5 0.19 -3.17 2.11; H6 0.73 -3.96 2.67; H7 -0.75 -3.00 2.67; C8 -1.64 1.56 3.67; H9 -2.28 1.64 4.57; H10 -0.74 2.16 3.79; H11 -2.19 1.95 2.80; N12 -1.29 0.14 3.41; C13 -2.56 -0.57 3.13; H14 -3.25 -0.49 3.99; H15 -2.36 -1.63 2.93; H16 -3.04 -0.13 2.25; C17 -0.76 -0.48 4.67; H18 -0.58 -1.54 4.45; H19 -1.57 -0.43 5.42; C20 0.51 0.15 5.27; H21 0.70 1.13 4.82; H22 0.33 0.33 6.36; N23 1.71 -0.66 5.08; C24 1.69 -1.88 5.87; H25 1.67 -1.67 6.97; H26 0.81 -2.50 5.62; H27 2.59 -2.48 5.65; C28 2.92 0.10 5.34; H29 3.80 -0.52 5.12; H30 2.99 0.44 6.40; H31 2.95 0.99 4.69; Cl32 1.57 1.84 2.42; Al(s) -1.01 -1.34 -0.12; Al(s) 1.15 1.79 0.15; Al(s) -1.45 1.29 0.06; Al(s) 1.62 -0.93 0.14; Al(s) -0.33 -3.97 0.26"}, "doubts": ["Some of these results are doubtful; see the notes after them."], "notes_on_the_results": {"doubts": ["In DFT 2 of its 4 starts didn't stay whole, and the lowest of those became Ni(C2H4)Cl* + tmeda*, so this minimum may be a high and short-lived one, whose energy is no guide to how strongly the face binds it."]}, "run_times": ["a search for a fragment's poses with the learned potential PET-MAD (176 atoms): 2,220 s on 16 vCPUs (Intel Xeon).", "relaxations with a learned potential, and not DFT (176 atoms): 56 s on one shared H100.", "rev-vdW-DF2 relaxation of a slab, 5 runs (144 to 176 atoms): 128 to 1,560 s each on 16 vCPUs (AMD EPYC, Intel Xeon).", "rev-vdW-DF2 single point on a slab, with a search for lower electronic states, 2 runs (144 atoms): 99 to 707 s each on 16 vCPUs (AMD EPYC, Intel Xeon).", "r²SCAN+rVV10 single point on a slab, with a search for lower electronic states, 2 runs (144 to 176 atoms): 309 to 380 s each on 16 vCPUs (AMD EPYC, Intel Xeon).", "optB88-vdW single point on a slab, with a search for lower electronic states, 2 runs (144 to 176 atoms): 102 to 103 s each on 16 vCPUs (AMD EPYC).", "RPBE single point on a slab, with a search for lower electronic states, 2 runs (144 to 176 atoms): 76 to 148 s each on 16 vCPUs (AMD EPYC, Intel Xeon).", "a run of the DFT code that needed more memory (176 atoms): 614 s on 16 vCPUs (Intel Xeon).", "rev-vdW-DF2 single point on a slab, with a search for lower electronic states (176 atoms): 346 s on 32 vCPUs (AMD EPYC).", "rev-vdW-DF2 force constants of an adsorbate by finite differences in the DFT code, 6 runs (176 atoms): 1,388 to 3,250 s each on 16 vCPUs (AMD EPYC, Intel Xeon)."]}